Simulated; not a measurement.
{"formula": "Ti7Rh", "space_group": "Immm", "property": "plasma frequency and Fermi velocity", "method": {"name": "r²SCAN", "program": "The DFT code and BoltzTraP2 26.3.1", "known_error": "In our tests on 28 metals, its plasma frequencies missed the measured ones by 13% in the median and were mostly too high, most of all in the magnets Fe and FeSn, at 1.7 and 2.6 times the measured."}, "notes": ["BoltzTraP2 interpolated the bands from 4956 irreducible k-points. The sums over the Fermi surface are at 300 K, without spin–orbit coupling. The plasma frequency is Drude's, unscreened. All electrons are taken to have one mean free path λ, which isn't calculated. Correlations that make electrons heavier are left out.", "These are the figures of the magnetic order that is given, and can change much with that order."], "caution": "The crystal's structure or ground state is in some doubt; see the notes after the results.", "values": {"plasma_frequency_eV": 2.77, "rms_fermi_velocity_1e5_m_per_s": 2.16, "resistivity_times_mean_free_path_1e-16_ohm_m2": 15.2, "lowest_plasma_frequency_eV": 2.04, "highest_plasma_frequency_eV": 3.53, "resistivity_times_mean_free_path_along_best_axis_1e-16_ohm_m2": 9.87, "resistivity_times_mean_free_path_along_worst_axis_1e-16_ohm_m2": 26.1}, "structure": {"cell": {"a": 3.091, "b": 4.525, "c": 18.902}, "sites": [["Ti", "2a", 0, 0, 0], ["Ti", "4i", 0, 0, 0.2644], ["Ti", "4j", 0.5, 0, 0.1312], ["Ti", "4j", 0.5, 0, 0.3894], ["Rh", "2c", 0.5, 0.5, 0]], "relaxed_in": "r²SCAN", "starting_structure": "a calculated one from the Alexandria database"}, "ground_state": {"method": "r²SCAN", "program": "dft", "energy_above_hull_meV_per_atom": 48, "magnetic_order": "antiferromagnetic"}, "notes_on_the_results": {"notes": ["The plasma frequency is 3.53 eV along a, 2.52 along b and 2.04 along c, with a root mean square of 2.77. On their own k-mesh, these sums have 1.03 states per eV and atom at the Fermi level.", "The resistivity times λ is 9.87 × 10⁻¹⁶ Ω m² along a, 17.2 along b and 26.1 along c, with a harmonic mean of 15.2.", "The remaining notes are on the crystal's structure and ground state.", "Only some starts reach its moments, and DFT often gives such a metal moments that the real one lacks, so this one's may not be real."]}, "run_times": {"this_property": ["r²SCAN single point with band energies, 23 runs (16 atoms, 400 k-points, spin-polarised): from 70 s (bands at 104 k-points) to 4.2 min (bands at 451 k-points) on 16 vCPUs, summing to 42 min.", "BoltzTraP2, band interpolation and Boltzmann transport, 4 runs (16 atoms, 30 bands): from 6 s (104 irreducible k-points) to 17 s (1,841 irreducible k-points) on 4 vCPUs (AMD EPYC), summing to 39 s.", "BoltzTraP2, band interpolation and Boltzmann transport (16 atoms, 30 bands, 4,956 irreducible k-points): 1.8 min on 32 vCPUs (AMD EPYC).", "Together these used 12 vCPU-hours."]}}